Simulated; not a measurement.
{"reaction": "Sn(tBu)Cl3 → SnHCl3 + Me2C=CH2", "what": "β-Hydride elimination from tBu in (tert-butyl)trichlorotin, in the gas", "ligands": {"tBu": "tert-butyl"}, "about": "Each species is calculated as one uncharged molecule in vacuum, in its lowest form found, whatever its form in a real solid, liquid or vapour. Molecules are chosen to fill series, and some have never been made.", "series": ["β-Hydride elimination from tBu in M(tBu)Cl3, in the gas", "β-Hydride elimination from X in SnCl3X, in the gas", "β-Hydride elimination from tBu in Sn(tBu)Z3, in the gas"], "method": {"program": "The DFT code, in Gaussian basis sets, with all electrons and scalar relativity (X2C).", "structures": "Shapes, conformers and spins were searched with the learned potential OrbMol-v2. The lowest few of each spin were then relaxed in PBE0-D3(BJ), which also gave the harmonic vibrations. That used x2c-TZVPPall on C and H, and the energies' basis on other atoms.", "energies": "Single points on those structures, each with a search for lower electronic states, in x2c-TZVPPall (quadruple zeta from K on) with added diffuse functions, and with no counterpoise correction. Open shells are unrestricted, and so is a singlet where that lowers it. Each species has the spin that is lowest in ωB97M-V, which is the main method. ωB97M(2) is a double hybrid.", "CCSD(T)": "On restricted Hartree–Fock orbitals, in x2c-TZVPPall, plus MP2's change on going to x2c-QZVPPall with added diffuse functions. Hf to Hg instead have cc-pwCVTZ-PP and cc-pwCVQZ-PP, with core potentials. The valence is correlated, with any shells just under it, and the rest is frozen. It isn't extrapolated to a complete basis.", "thermal_terms": "An ideal gas at 1 bar, of rigid rotors with PBE0-D3(BJ)'s unscaled harmonic vibrations. The entropy of modes under about 100 cm⁻¹ is damped by Grimme's formula. Only one conformer counts, so entropies and free energies of floppy molecules are rough. All the methods share these terms, and the spin–orbit shift.", "charges_and_bond_orders": "Intrinsic charges and spin populations come from the DFT code's own form of intrinsic atomic orbitals, and bond orders are Wiberg–Mayer indices in similar orbitals.", "spin_orbit_coupling": "Its shift is that of self-consistent two-component PBE0, in a triple-zeta basis with spin–orbit core potentials on heavy atoms. A light degenerate radical has its first-order lowering instead, and a free F, Cl or Br atom has its hydride's shift plus that lowering (an atom's from the DFT code's built-in PBE atom)."}, "check_against_measurements": "This kind of step is unchecked, as the check had no such case. On 16 measured enthalpies of reductive elimination (of H2, CH4, SiH4 or a halogen, mostly from groups 13 and 14), ωB97M-V is off by a mean of 11 kJ/mol (3.7%), and passes the marks that were set beforehand.", "check_of_the_search": "Of 139 random reactions that were searched again, with 2.5 times the effort and other random starts, 0 of 263 species and 2 of 32 saddles came out over 4 kJ/mol lower. The largest fall in a barrier was 41 kJ/mol (13%). The reaction enthalpies moved by a mean of 0.1 kJ/mol (0.04%). That leaves out 1 whose repeat hadn't ended.", "products_less_reactants": {"enthalpy_at_298_K_kJ_per_mol": {"ωB97M-V": 117.4, "PBE0-D3(BJ)": 128.0, "r²SCAN-D4": 121.0, "ωB97M(2)": 122.1, "CCSD(T)": 122.1}, "agreement": "The 5 values agree on its sign. They span 11 kJ/mol, or 9% of ωB97M-V's.", "its_parts_kJ_per_mol": {"ωB97M-V electronic energy": 134.2, "spin–orbit shift": 0.0, "PBE0-D3(BJ) zero-point energy": -16.6, "heating to 298 K": -0.3}, "PBE0-D3(BJ)_entropy_at_298_K_J_per_mol_K": 176, "ωB97M-V_Gibbs_energy_at_1_bar_kJ_per_mol": {"298 K": 65, "500 K": 27, "700 K": -11}, "D3(BJ)_dispersion's_part_of_PBE0's_value_kJ_per_mol": 20.2}, "barrier": {"path": "One step, in the reactant's spin, in which a hydrogen moves from the ligand's β carbon to the centre, through a four-membered ring. No other mechanism was searched, and one may be faster.", "search": "It's the lowest found in 16 tries with the learned potential OrbMol-v2, refined in PBE0-D3(BJ). It was followed downhill to both sides in PBE0-D3(BJ) too.", "check_against_measurements": "This reaction counts as unchecked, as the check had too few cases like it. A check on 9 measured activation energies (of β-hydride elimination from alkyls of B, Al and Ga, and of the decay of SiH4, Si2H6 and GeH4) missed its marks, as only 5 gave a saddle in PBE0. With ωB97M-V added for such saddles, 9 of the same cases give one, and ωB97M-V is off by a mean of 10 kJ/mol (6.3%), and most on Si2H6, whose saddle lies under its products. Its changes between like molecules are 83% off, and too few are clear for a verdict.", "from_the_separate_reactants_to_the_saddle_without_tunnelling": {"enthalpy_at_298_K_kJ_per_mol": {"ωB97M-V": 317.2, "PBE0-D3(BJ)": 309.6, "r²SCAN-D4": 300.5, "ωB97M(2)": 322.3, "CCSD(T)": 322.1}, "agreement": "The 5 values agree on its sign. They span 22 kJ/mol, or 7% of ωB97M-V's.", "its_parts_kJ_per_mol": {"ωB97M-V electronic energy": 332.8, "spin–orbit shift": 0.1, "PBE0-D3(BJ) zero-point energy": -14.6, "heating to 298 K": -1.2}, "PBE0-D3(BJ)_entropy_at_298_K_J_per_mol_K": 0, "ωB97M-V_Gibbs_energy_at_1_bar_kJ_per_mol": {"298 K": 317, "500 K": 317, "700 K": 316}, "D3(BJ)_dispersion's_part_of_PBE0's_value_kJ_per_mol": -2.3}, "saddle_in_PBE0-D3(BJ)": {"imaginary_wavenumber_cm⁻¹": 1008, "breaking": [{"bond": "C–H", "length_Å": 1.759, "order": 0.27}, {"bond": "Sn–C", "length_Å": 2.289, "order": 0.46}], "forming": [{"bond": "Sn–H", "length_Å": 1.862, "order": 0.46}], "moving_hydrogen's_intrinsic_charge_e": -0.15, "centre's_intrinsic_charge_e": 1.22, "atoms_Å": "Sn 0.000 0.000 0.000; C 1.699 -0.890 2.454; C 0.251 -1.008 2.040; C -0.640 0.049 2.360; C -0.292 -2.415 1.946; H 2.045 0.145 2.469; H 1.833 -1.308 3.458; H 2.347 -1.448 1.776; H -1.102 1.097 1.025; H -1.700 -0.145 2.471; H -0.271 0.950 2.836; H -1.329 -2.439 1.608; H 0.299 -3.016 1.253; H -0.243 -2.897 2.928; Cl -1.971 -0.789 -0.981; Cl 1.450 1.832 -0.108; Cl 1.421 -1.446 -1.226"}}, "rates": {"method": "Transition-state theory for this one path, with no tunnelling or recrossing. It's capped where the step or its reverse would outrun the collisions of hard spheres 5 Å across. It's the forward rate alone, in the high-pressure limit, so a small molecule at a reactor's pressure can be far slower, and a surface far faster. The rates aren't checked against measurements, and an error of 10 kJ/mol changes one 8-fold at 300 °C. The methods share their entropies, whose error can be tenfold too, and isn't in the spread.", "200 °C": {"log10_of_the_rate_per_s": {"ωB97M-V": -22.0, "PBE0-D3(BJ)": -21.1, "r²SCAN-D4": -20.1, "ωB97M(2)": -22.5, "CCSD(T)": -22.5}, "spread_across_methods_in_powers_of_ten": 2.4, "in_ωB97M-V": {"set_by": "the saddle", "ΔH_kJ_per_mol": 317, "log10_of_the_prefactor_of_exp(−ΔH/RT)_per_s": 13.0}}, "300 °C": {"log10_of_the_rate_per_s": {"ωB97M-V": -15.7, "PBE0-D3(BJ)": -15.1, "r²SCAN-D4": -14.2, "ωB97M(2)": -16.2, "CCSD(T)": -16.2}, "spread_across_methods_in_powers_of_ten": 2.0, "in_ωB97M-V": {"set_by": "the saddle", "ΔH_kJ_per_mol": 317, "log10_of_the_prefactor_of_exp(−ΔH/RT)_per_s": 13.1}}, "400 °C": {"log10_of_the_rate_per_s": {"ωB97M-V": -11.4, "PBE0-D3(BJ)": -10.8, "r²SCAN-D4": -10.1, "ωB97M(2)": -11.8, "CCSD(T)": -11.7}, "spread_across_methods_in_powers_of_ten": 1.7, "in_ωB97M-V": {"set_by": "the saddle", "ΔH_kJ_per_mol": 316, "log10_of_the_prefactor_of_exp(−ΔH/RT)_per_s": 13.2}}}, "species": [{"species": "Sn(tBu)Cl3", "name": "(tert-butyl)trichlorotin", "formula": "C4H9Cl3Sn", "spin": "singlet", "starts_relaxed": {"by the learned potential": 16, "by DFT, until clearly higher": 1}, "in_PBE0-D3(BJ)": {"bonds_to_the_centre": [{"ligand": "tBu", "count": 1, "distances_Å": {"Sn–C": 2.167}, "bond_order": 0.77, "relaxed_force_constant_N_per_m": 176, "ligand's_intrinsic_charge_e": -0.1}, {"ligand": "Cl", "count": 3, "distances_Å": {"Sn–Cl": 2.322}, "bond_order": 0.82, "relaxed_force_constant_N_per_m": 219, "ligand's_intrinsic_charge_e": -0.37}], "angles_degrees": {"C–Sn–Cl": [112], "Cl–Sn–Cl": [107]}, "centre's_charge_e": {"intrinsic": 1.21, "Bader": 1.86}, "dipole_moment_D": 4.29, "highest_filled_level_eV": -8.17, "orbital_gap_eV": 6.17, "zero_point_energy_kJ_per_mol": 327.4, "entropy_at_298_K_J_per_mol_K": 457, "strongest_harmonic_infrared_bands_[cm⁻¹,km/mol]": [[359, 44], [376, 142], [1186, 77], [3027, 73], [3100, 32]], "atoms_Å": "Sn 0.000 0.000 0.000; C 1.175 -0.662 2.672; C -0.210 -0.680 2.046; C -1.153 0.284 2.747; C -0.783 -2.087 1.997; H 1.606 0.341 2.685; H 1.099 -1.003 3.711; H 1.867 -1.330 2.156; H -2.143 0.299 2.285; H -1.278 -0.036 3.788; H -0.763 1.303 2.760; H -1.766 -2.113 1.521; H -0.125 -2.780 1.470; H -0.902 -2.457 3.021; Cl -2.026 0.015 -1.134; Cl 0.848 2.159 -0.124; Cl 1.434 -1.349 -1.230"}}, {"species": "SnHCl3", "name": "trichlorohydridotin", "formula": "HCl3Sn", "spin": "singlet", "starts_relaxed": {"by the learned potential": 16, "by DFT, until clearly higher": 3}, "in_PBE0-D3(BJ)": {"bonds_to_the_centre": [{"ligand": "H", "count": 1, "distances_Å": {"Sn–H": 1.694}, "bond_order": 0.86, "relaxed_force_constant_N_per_m": 234, "ligand's_intrinsic_charge_e": -0.12}, {"ligand": "Cl", "count": 3, "distances_Å": {"Sn–Cl": 2.302}, "bond_order": 0.85, "relaxed_force_constant_N_per_m": 241, "ligand's_intrinsic_charge_e": -0.35}], "angles_degrees": {"Cl–Sn–Cl": [107], "Cl–Sn–H": [112]}, "centre's_charge_e": {"intrinsic": 1.18, "Bader": 1.91}, "dipole_moment_D": 2.01, "highest_filled_level_eV": -9.43, "orbital_gap_eV": 7.14, "zero_point_energy_kJ_per_mol": 27.5, "entropy_at_298_K_J_per_mol_K": 344, "strongest_harmonic_infrared_bands_[cm⁻¹,km/mol]": [[130, 10], [379, 12], [391, 166], [550, 106], [1995, 54]], "atoms_Å": "Sn 0.000 0.000 0.000; H 0.403 -1.642 0.093; Cl 0.072 0.768 -2.169; Cl 1.448 1.296 1.235; Cl -2.123 0.397 0.797"}}, {"species": "Me2C=CH2", "name": "isobutene", "formula": "C4H8", "smiles": "C=C(C)C", "spin": "singlet"}], "run_times": ["search over shapes, conformers and spins, with the learned potential OrbMol-v2, 3 runs (5 to 17 atoms): 15 to 91 s each on 4 vCPUs (AMD EPYC, Intel Xeon).", "PBE0-D3(BJ) relaxations and vibrations, in the DFT code (17 atoms): 279 s on 8 vCPUs (AMD EPYC).", "single points in four functionals, with PBE0's charges and bond orders, in the DFT code, 2 runs (17 atoms): 150 to 181 s each on 8 vCPUs (AMD EPYC).", "PBE0-D3(BJ) relaxations and vibrations, in the DFT code, 2 runs (5 to 12 atoms): 16 to 169 s each on 4 vCPUs (AMD EPYC).", "single points in four functionals, with PBE0's charges and bond orders, in the DFT code, 2 runs (5 to 12 atoms): 53 to 54 s each on 4 vCPUs (AMD EPYC).", "PBE0 single points without and with spin–orbit coupling, in the DFT code, 2 runs (17 atoms): 21 s each on 8 vCPUs (AMD EPYC).", "CCSD(T) in a triple-zeta basis, and MP2 in a quadruple-zeta one, in the DFT code, 2 runs (17 atoms): 239 to 273 s each on 32 vCPUs (AMD EPYC).", "PBE0 single points without and with spin–orbit coupling, in the DFT code, 2 runs (5 to 12 atoms): 4 to 8 s each on 4 vCPUs (AMD EPYC).", "CCSD(T) in a triple-zeta basis, and MP2 in a quadruple-zeta one, in the DFT code, 2 runs (5 to 12 atoms): 16 to 21 s each on 8 vCPUs (AMD EPYC).", "search for the saddle point, with the learned potential OrbMol-v2 (17 atoms): 320 s on 4 vCPUs (AMD EPYC).", "PBE0-D3(BJ) saddle search and vibrations, in the DFT code (17 atoms): 631 s on 8 vCPUs (AMD EPYC)."]}